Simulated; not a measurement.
{"formula": "Cr(BF4)2", "space_group": "C2/c", "property": "lattice thermal conductivity", "of": {"temperature_K": 600}, "method": {"name": "the phonons' Boltzmann equation with three-phonon, four-phonon and isotope scattering but none by spins, and wave-like tunnelling between branches, on forces from r²SCAN+U", "program": "The DFT code, phono3py 4.13 and FourPhonon 1.3, with our own scripts for the force constants", "known_error": "In our tests near 300 K, some in PBEsol, crystals that were too anharmonic for this method or had imaginary modes came out at 0.3 to 4 times the measured value."}, "notes": ["The crystal is taken as perfectly ordered, and any mixing of its elements on one kind of site, as in a solid solution, would usually lower the conductivity, and greatly if their masses differ widely.", "The forces are those of the ferromagnetic state that was calculated, at 0 K. Heat that the spins carry is left out, and so is their scattering of phonons. That scattering would lower the lattice's part, above all where the spins are disordered. In our test at 300 K, MnF₂, MnO and MnTe, and NiO and Fe₂O₃ with a U, came out at 0.7 to 1.4 times their measured conductivities, but Cr₂O₃ at 3.4 times.", "An element's sites are numbered in the order in which the structure lists them.", "Wavevectors q are in the reciprocal axes of the conventional cell.", "The remaining notes are on the crystal's structure and ground state.", "In our tests on five chlorides and bromides, the gap in r²SCAN with a U was up to 1.5 eV too narrow. We have tested no fluoride, whose gap may be several eV too narrow.", "r²SCAN+U can choose the wrong magnetic order, or give one to a crystal that really has none."], "caution": "Some of these results are doubtful; see the notes after them.", "values": {"conductivity_W_per_m_K": null}, "structure": {"cell": {"a": 9.441, "b": 6.618, "c": 9.23, "beta": 112.28}, "sites": [["Cr", "4e", 0, 0.2423, 0.25], ["B", "8f", 0.1963, 0.0189, 0.5624], ["F", "8f", 0.1377, 0.1749, 0.617], ["F", "8f", 0.1431, 0.0323, 0.3941], ["F", "8f", 0.1387, 0.4634, 0.3795], ["F", "8f", 0.1591, 0.1683, 0.1026]], "relaxed_in": "r²SCAN+U (U = 1 eV on Cr)", "starting_structure": "a calculated one from the Alexandria database"}, "ground_state": {"method": "r²SCAN+U", "program": "dft", "energy_above_hull_meV_per_atom": 11, "magnetic_order": "ferromagnetic", "kind_of_order_is_decided_in_this_method": false}, "notes_on_the_results": {"notes": ["The conductivity isn't settled, since the calculation gives its phonons a mean width of 19.4% of their frequencies, counting none as over 100%, which is too wide for the method, whose limit is 8%. That width may be the method's error, since the crystal has stiff bonds, with phonons up to 1277 cm⁻¹, and where such bonds swing, as in a molecular ion, this method can overstate four-phonon scattering. Without four-phonon scattering, whose calculated rates are unsure once they are so high, the mean width would be 7.2%. The fitted force constants give no imaginary phonon.", "The solution itself came to 0.90 W/(m K), as a mean over directions. That and the figures below may be far off, and count as no values. In our tests, crystals that were too anharmonic mostly came out at 0.4 to 0.9 times their measured conductivities, but CuI at 4 times. The force constants were fitted to the forces in 70 randomly displaced supercells, with Born charges found by perturbation theory with PBEsol+U, on the crystal as relaxed in that, with a U of 2.8 eV on Cr.", "By direction, the solution came to 0.85 W/(m K) along a, 0.77 along b and 0.84 along c, and its principal values are 0.65, 0.77 and 1.28. The lowest lies 34° from a.", "The heat capacity is 2.99 MJ/(m³ K). In displacements as large as classical thermal motion's, the cubic forces are 20% of the harmonic ones. The strongest bonds set that figure, which says little of a loosely held atom. Over all the modes, most of which carry little heat, the phonons' widths are on average 19.4% of their frequencies, and would be 7.2% without four-phonon scattering. Four-phonon collisions make 39% of the scattering of those that carry the heat.", "Half of the heat is carried by phonons below 46 cm⁻¹, and nine tenths below 916, in a spectrum that reaches 1277 and whose widest gap runs from 566 to 741. Half is carried by free paths of over 1.3 nm, in modes that hold 1.3% of the heat capacity. Half is carried by phonons that are faster than 2.0 km/s, and half by those that live longer than 0.57 ps. These medians follow whichever modes still carry the heat, so more scattering can raise them.", "By frequency, in steps of 100 cm⁻¹ from zero, the shares of the heat are 67, 7, 4, 3, 2, 2, 0, 0, 2 and 9%, with 3% above 1000. By branch, counted from the lowest at each wavevector, the first 6 carry 19, 21, 21, 2, 1 and 1%, and the other 60 together 34%.", "These are the 8 modes with the largest shares of the heat on this mesh of 250 wavevectors, each with its number of equivalent wavevectors, its frequency, speed and lifetime, and their joint share: branch 3 at q = (0, 0, 1/5), ×2, 37 cm⁻¹, 4.9 km/s, 2.5 ps, 4.5%; branch 3 at q = (1/5, 0, 0), ×2, 36 cm⁻¹, 4.9 km/s, 1.3 ps, 2.3%; branch 2 at q = (1/5, 0, 0), ×2, 13 cm⁻¹, 2.3 km/s, 5.6 ps, 2.1%; branch 3 at q = (1/5, 1/5, 0), ×4, 43 cm⁻¹, 3.9 km/s, 0.74 ps, 1.9%; branch 2 at q = (0, 0, 1/5), ×2, 18 cm⁻¹, 2.3 km/s, 4.5 ps, 1.9%; branch 3 at q = (0, 1/5, 1/5), ×4, 44 cm⁻¹, 3.7 km/s, 0.77 ps, 1.7%; branch 1 at q = (1/5, 1/5, 0), ×4, 17 cm⁻¹, 1.6 km/s, 3.7 ps, 1.5%; branch 1 at q = (0, 1/5, 1/5), ×4, 20 cm⁻¹, 1.8 km/s, 2.7 ps, 1.5%. The modes nearest Γ also stand for the longer waves that the mesh misses, so their shares, and those of the lowest frequencies, depend on the mesh. The four-phonon rates are sampled at random, so the lifetime and share of a mode that is scattered mostly that way can be far off.", "It would be 23% higher without four-phonon scattering, 1% higher with one isotope of each element, and the same by relaxation times, which treat every collision as resisting the flow. Tunnelling between modes gives 71% of it, or 0.64 W/(m K), which is left out of the shares of the heat above. Our own correction for the longest sound waves, which phono3py's mesh samples poorly, gives 4% of the conductivity. In grains of 100 nm, whose walls scatter every phonon, it is 0.89 W/(m K), or 99% as much. That includes 0.64 W/(m K) of tunnelling, which was calculated again with the walls' scattering added to the modes' widths. Of the heat in those grains, tunnelling aside, half is carried below 47 cm⁻¹ and nine tenths below 920, and the lowest three branches carry 59%. With tunnelling, the conductivity within such a grain is 0.84 W/(m K) along a, 0.76 along b and 0.83 along c. Tunnelling isn't calculated again for the mean values without four-phonon scattering and with one isotope of each element, but is held at 0.64 W/(m K).", "By the fitted force constants, the lowest optical mode at Γ is 65 cm⁻¹, with 70% of its kinetic energy on F (20% on F1 and 18% on F3) and 30% on Cr; and the lowest mode of the waves that double the cell, at q = (1/2, 1/2, 1/2), is 29 cm⁻¹, with 65% of its kinetic energy on F (19% on F3 and 17% on F2) and 26% on Cr. Under 40 cm⁻¹ the fit can be off by tens of cm⁻¹, and can hide a weak instability. A mode can be low because its atoms are heavy, so these shares needn't show which atom is held most loosely.", "At 600 K its phonons are strongly damped. Heat then also shifts their frequencies, which is left out, and can change the value by a third or more. The widths and the four-phonon share may be too high, and the conductivity too low, since the crystal has stiff bonds, with phonons up to 1277 cm⁻¹, and where such bonds swing, as in a molecular ion, this method can overstate four-phonon scattering.", "A separate calculation of its harmonic spectrum, by frozen waves, found no imaginary mode at its own wavevectors.", "The remaining notes are on the crystal's structure and ground state.", "The crystal lies 11 meV per atom above another structure of this formula, one from our own calculations in space group C2/m.", "The magnetic order is undecided, since the lowest states are too close to rank with confidence.", "The gap depends on the order: in r²SCAN+U and on the same k-points, another state, with opposed spins and no net moment, has a gap that is 0.08 eV wider."]}, "run_times": {"this_property": ["Drawing of randomly displaced supercells: 2 s on 4 vCPUs (AMD EPYC).", "r²SCAN+U single point, 74 runs (spin-polarised): from 12 s (66 atoms, 4 k-points) to 68 s (110 atoms, 6 k-points) on 16 vCPUs (AMD EPYC), summing to 39 min.", "PBEsol+U single point, 4 runs (22 atoms, spin-polarised): from 12 s (24 k-points, light settings) to 19 s (48 k-points) on 4 vCPUs (AMD EPYC), summing to 62 s.", "PBEsol+U search for the lowest filling of the orbitals, 2 runs (22 atoms, spin-polarised, light settings): 10 s (12 k-points) and 15 s (15 k-points) on 4 vCPUs (AMD EPYC).", "PBEsol+U relaxation, 3 runs (22 atoms, spin-polarised): from 11 s (45 k-points, 2 steps) to 25 s (48 k-points, 10 steps) on 16 vCPUs (AMD EPYC), summing to 54 s.", "PBEsol+U single point with band energies, 3 runs (22 atoms, 147 k-points, spin-polarised): from 15 s (bands at 15 k-points) to 22 s (bands at 77 k-points) on 16 vCPUs (AMD EPYC), summing to 53 s.", "PBEsol+U DFPT permittivity and Born charges with their ground state (22 atoms, 63 k-points, further k-points of its own for the field's response, spin-polarised): 40 s on 16 vCPUs (AMD EPYC).", "phono3py and FourPhonon, phonon Boltzmann transport with three-phonon scattering and randomly sampled four-phonon processes, after a fit of force constants to given forces (22 atoms, 250 three-phonon q-points): 6.5 min on 16 vCPUs (AMD EPYC).", "Together these used 13 vCPU-hours."]}}